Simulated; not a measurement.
{"formula": "C6H3Li2N3O7", "space_group": "P2_1", "property": "surface energy and band edges", "of": {"face": "(0 2 1)", "terminations": ["H, with O (out of CO) at 0.55 Å, CO at 0.81 Å, H at 1.03 Å, CN at 1.23 Å, C at 1.36 Å, Li2H (out of Li2H2) at 1.59 Å and O at 1.88 Å beneath it as cut", "H (out of Li2H2), with C (out of CO) at 1.02 Å, LiN at 1.34 Å and O3H at 1.82 Å beneath it as cut"]}, "method": {"name": "r²SCAN+rVV10 on a slab", "program": "dft"}, "notes": ["The cut isn't flat, but goes round some atoms.", "The cut breaks 4.4 Li–O (1.96 to 2.08 Å) and 2.2 Li–N (2.13 to 2.14 Å) bonds per nm², for the two new faces together.", "The slab's two sides differ, so its energy and stress are their means, and any pair of numbers is in the order of the terminations.", "The slab is bare and stoichiometric. A learned potential (PET-OMat) chose its cut.", "The remaining notes are on the crystal's structure and ground state.", "The gap in r²SCAN+rVV10 is typically 20 to 30% too narrow, by our tests."], "caution": "Some of these results are doubtful; see the notes after them.", "structure": {"cell": {"a": 4.637, "b": 15.447, "c": 5.984, "beta": 96.22}, "sites": [["Li", "2a", 0.1692, 0, 0.3032], ["Li", "2a", 0.2663, 0.9301, 0.8617], ["C", "2a", -0.0008, 0.261, 0.0615], ["C", "2a", 0.1037, 0.1764, 0.1024], ["C", "2a", 0.0597, 0.3234, 0.8754], ["C", "2a", 0.1444, 0.6689, 0.5857], ["C", "2a", 0.2541, 0.7518, 0.6304], ["C", "2a", 0.2954, 0.1227, 0.9631], ["O", "2a", 0.0812, 0.8911, 0.1407], ["O", "2a", -0.0097, 0.4705, 0.4049], ["O", "2a", 0.3112, 0.0446, 1.0066], ["O", "2a", 0.2507, 0.3038, 0.744], ["O", "2a", 0.4282, 0.1602, 0.8147], ["O", "2a", 0.3659, 0.4154, 0.2729], ["O", "2a", 0.4146, 0.491, 0.5815], ["N", "2a", -0.0278, 0.6321, 0.7203], ["N", "2a", 0.1824, 0.7961, 0.8049], ["N", "2a", 0.2616, 0.4588, 0.4197], ["H", "2a", 0.2006, 0.6321, 0.4426], ["H", "2a", 0.3428, 0.2367, 0.7814], ["H", "2a", 0.4002, 0.7832, 0.5257]], "relaxed_in": "r²SCAN+rVV10", "starting_structure": "a measured one from the Crystallography Open Database", "slab": {"atoms": 210, "thickness_A": 23.6, "surface_cell": {"a": 4.64, "b": 19.54, "gamma": 93.8}}}, "values": {"mean_surface_energy_J_per_m2": null, "ionisation_energy_eV": null, "electron_affinity_eV": null}, "ground_state": {"method": "r²SCAN+rVV10", "program": "dft", "energy_above_hull_meV_per_atom": 351, "magnetic_order": "none"}, "notes_on_the_results": {"notes": ["As cut, the slab has an electric field inside, from a polar cut or from charge that passes between its sides, and it wasn't relaxed. Another termination of this face needn't have one. Such a field tilts a slab's levels, and makes its energy depend on its thickness. So its figures are unreliable, and none is given as a value.", "The remaining notes are on the crystal's structure and ground state.", "Its volume ends 5% smaller than in the measured structure from which it began."], "on_the_method": {"known_error": "None applies, since it gives no value."}}, "run_times": {"this_property": ["The learned potential PET-OMat, first guess at the structure, which DFT may not use (42 atoms): 26 s on 4 vCPUs (Intel Xeon).", "The learned potential PET-OMat, screening and relaxations of candidate slabs, 6 runs: from 15 s (at most 128 atoms) to 22 min (at most 128 atoms, 12 faces) on 16 vCPUs, summing to 58 min.", "r²SCAN+rVV10 single point, 14 runs: from 14 s (42 atoms, 48 k-points) to 2.6 min (210 atoms, 6 k-points, cell with vacuum) on 16 vCPUs, summing to 14 min.", "r²SCAN+rVV10 relaxation in a fixed cell, 5 runs (cell with vacuum): from 2.5 min (210 atoms, 6 k-points, 9 steps) to 4.2 min (168 atoms, 3 k-points, 20 steps) on 16 vCPUs (AMD EPYC), summing to 16 min.", "r²SCAN+rVV10 single point with band energies, 4 runs: from 7 s (42 atoms, 20 k-points, bands at 1 k-point) to 3.2 min (210 atoms, 6 k-points, bands at 14 k-points, cell with vacuum) on 16 vCPUs (AMD EPYC), summing to 6.5 min.", "HSE06 single point with band energies (42 atoms, 20 k-points, bands at 4 k-points): 42 s on 16 vCPUs (Intel Xeon).", "HSE06 single point, 2 runs (126 atoms, 2 k-points, cell with vacuum): 83 to 95 s each on 16 vCPUs (AMD EPYC).", "Together these used 26 vCPU-hours.", "These runs were for 5 cuts of its faces together."]}}